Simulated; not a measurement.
{"formula": "Ba4Ta2O9", "space_group": "P6_3/m", "property": "point defect", "of": {"defect": "Eu on Ba's site", "site": ["Ba", "2b", 0, 0, 0]}, "method": {"name": "r²SCAN supercell at one k-point, searched from several starting structures in PBEsol, corrected for its size, and set against HSE06's band edges", "program": "VASP 6.6.1, with our DFT code for the band edges and the permittivity, and pydefect 0.10.1 for the correction", "known_error": "Levels of a 4f shell weren't checked against measurement, but in r²SCAN Eu's lay 1.1 and 2.9 eV nearer the valence band, in two crystals, than an empirical model of spectra puts them; formation energies were 0.5 eV off for Schottky and Frenkel pairs, nearly all in halides, and a like calculation of neutral oxygen vacancies was 0.8 eV off."}, "notes": ["Each charge's spin was set by Hund's rule. Only the nearest neighbours are listed, so longer bonds may be left out.", "The remaining notes are on the crystal's structure and ground state.", "In a wide-gap oxide of Ti, V, Nb, Ta, Mo or W, the gap in r²SCAN is typically 0 to 15% below the measured edge of absorption, by our tests."], "caution": "Some of these results are doubtful; see the notes after them.", "structure": {"cell": {"a": 6.095, "c": 16.528}, "sites": [["Ba", "2a", 0, 0, 0.25], ["Ba", "2b", 0, 0, 0], ["Ba", "4f", "1/3", "2/3", 0.1336], ["Ta", "4f", "1/3", "2/3", 0.6596], ["O", "6h", 0.4738, 0.046, 0.25], ["O", "12i", 0.1089, 0.3562, 0.6084]], "relaxed_in": "r²SCAN", "starting_structure": "a calculated one from the Materials Project"}, "values": {"stable_charges": null, "transition_levels": null}, "ground_state": {"method": "r²SCAN", "program": "our DFT code", "energy_above_hull_meV_per_atom": 0, "magnetic_order": "none"}, "notes_on_the_results": {"notes": ["Charges from +3 to −1 were calculated, in a supercell of 90 atoms whose images lie 10.6 Å apart. There, at one mean-value k-point, away from Γ, VASP relaxed 18 defect structures with PBEsol, and then, with r²SCAN, the best at each charge that the defect held. A relaxation stops, often at its first step in the second functional, once it is predicted to gain under 4 meV more in the first or 8 meV in the second, and that gain is counted. One that runs out of steps may have up to 50 meV left. The size correction (after Kumagai and Oba) uses a static permittivity of 13.6 to 18.7 by axis. Of three sites it is on the one that is lowest at a charge of +1, by 0.25 and 1.43 eV in PBEsol. Its other charges were started only there, and on another site its levels may differ.", "The band edges are HSE06's, by our DFT code, 5.6 eV apart. Aligned by the mean electrostatic potential, HSE06's valence-band top lies 0.73 eV below r²SCAN's, and its conduction-band bottom 0.30 eV above r²SCAN's, whose gap is 4.55 eV with the supercell's settings. These values leave out spin–orbit coupling, which hardly changes the ground state's gap. Unless it is said below, a deep level stays put while those edges move, so its depth changes by that edge's shift.", "The defect's levels aren't settled, since at a charge of +3 a run didn't finish or didn't settle.", "The study goes on without counting those runs of the defect, so none of the numbers below is settled. That leaves no calculated state at a charge of +3, though one there may be stable. It may lie far lower, so any formation energy below may be far too high, and any charge beyond those that were calculated is a guess. As the Fermi level rises through the gap, the defect's charge goes from +1 to 0, then −1. (+1/0) lies 3.00 eV above the valence-band top and 2.59 eV below the conduction-band bottom. (0/−1) lies 5.17 eV above the valence-band top and 0.42 eV below the conduction-band bottom. But one of the defect's orbitals is on the border between those that move with their band edge and those that don't, which leaves its acceptor level (between 5.17 and 5.47 eV above the valence-band top) unsettled.", "At a charge of +1, with six unpaired electrons and 97% of the atoms' spin on one Eu, it has 6 O at 2.39 Å, where Ba had 6 O at 2.63 Å. At a charge of 0, with seven unpaired electrons and 97% of the atoms' spin on one Eu, it has 6 O at 2.50 Å, where Ba had 6 O at 2.63 Å. At a charge of −1, with eight unpaired electrons and 93% of the atoms' spin on one Eu, it has 6 O at 2.44 to 2.50 Å, where Ba had 6 O at 2.63 Å.", "Formation energy, not settled: −0.04 eV with the Fermi level in mid-gap (−2.83 eV at the valence-band top and −0.25 eV at the conduction-band bottom), under the conditions of growth that favour the defect most, with chemical potentials, counted from the elements at 0 K, of −0.95 eV for Eu and −0.24 eV for Ba, in equilibrium with solid Ba₃EuTa₂O₉ (structure by analogy). Where the energy is below zero, the defect would form until it had moved the Fermi level.", "At a charge of 0 the defect can capture a hole from the valence-band top, which frees 3.00 eV. Its luminescence isn't settled, since its levels aren't, so these numbers are only for information. The atoms then move, by 4.0 amu^½ Å in mass-weighted distance, and give 0.81 eV to phonons, so the emission peaks at 2.20 eV. Of that relaxation, 0.27 eV is the correction for the cell's size, mostly for the ions' polarisation beyond it. The motion and its forces are only those within the cell. By the forces that set off that motion, the phonons' mean energy is 61 meV, and so the Huang–Rhys factor is 13. That makes the band 0.52 eV wide at half its height in the cold, and 0.57 eV at 300 K. The two states' parabolas cross 1.5 eV up, which is the classical barrier to capture without light. Any error in HSE06's gap passes into these energies.", "At a charge of +3 at least one starting structure didn't settle, or rearranged the whole cell, and is left out. Where Eu has a partly filled d or f shell, its levels are less sure, since r²SCAN misplaces such a shell. Spin–orbit coupling is left out, though it is strong in the f shell of Eu.", "The remaining notes are on the crystal's structure and ground state.", "The crystal's relaxation began in space group P2_1/c with 60 atoms in the primitive cell, and ended within 0.03 Å of the higher symmetry of space group P6_3/m."]}, "run_times": {"this_property": ["Our DFT code, HSE06 single point with band energies (30 atoms, 18 k-points, bands at 1 k-point): 2.2 min on 16 vCPUs (AMD EPYC).", "Our DFT code, r²SCAN single point with band energies (30 atoms, 50 k-points, bands at 4 k-points): 20 s on 4 vCPUs (AMD EPYC).", "Our DFT code, r²SCAN DFPT Γ-point phonons, permittivity and Born charges with their ground state (30 atoms, 32 k-points, further k-points of its own for the field's response): 2.1 min on 16 vCPUs (AMD EPYC).", "pydefect, finite-size charge corrections, 19 runs: 2 to 3 s each on 4 vCPUs, summing to 50 s.", "Its runs, timed or not, include those on the perfect crystal, and any on an element, but not those behind its hull of competing phases."]}}